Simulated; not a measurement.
{"material": "amorphous Ti₀.₆Al₀.₄O₁.₈ on SiGe", "family": "amorphous insulators on silicon, germanium and other cubic channels", "design": {"channel": "SiGe", "host": "Ti", "guest": "Al", "share": 0.4, "nitrogen": 0}, "what": "one periodic stack of amorphous Ti₀.₆Al₀.₄O₁.₈ and SiGe(001), with two interfaces", "formula": "Al18Ti27Ge44O97Si44", "method": "A stack is periodic, with two abrupt interfaces on SiGe(001), and has no native oxide, interlayer, hydrogen or fixed charge. The insulator has just enough extra anions to take the electrons of the faces' cut bonds. The channel is an unstrained, ordered cell of eight atoms, and not a random alloy. The insulator was melted and quenched between the faces by the learned potential PET-MAD, with every mass set to 25 u, under restraints that keep the channel whole, its back bonds free of anions, the anions apart and the film unpolarised. Then r²SCAN relaxed it for up to about eight steps at one k-point, with the channel's inner planes held, and lined up the two sides by the potentials at their atoms. The insulator's edges are medians over 6 cells of the glass alone, which PET-MAD quenched and r²SCAN relaxed. They are from PBE0 with 1/ε∞ of exact exchange, in one snapshot of PET-MAD's zero-point and 300 K vibrations. The channel's edges are HSE06's at r²SCAN's lattice, with the valence edge raised as spin–orbit coupling raises r²SCAN's. The code is our DFT code, but for the channel's lattice and spin–orbit shift and the glass's ε∞, which are VASP's.", "check_against_measurements": {"summary": "This method failed its check, against internal photoemission from one group on 12 channels and photoemission from seven groups on silicon. Between channels, a change in the insulator's conduction edge over the channel's valence edge was 0.68 eV off (root mean square), where 0.5 was allowed and predicting no change gives 0.70. A change of insulator was 0.69 eV off for electrons, against 0.64, and 0.87 for holes, against 0.92. Without silica, both were about twice as far off as predicting no change. Against internal photoemission, the conduction edges of insulators other than silica lay 0.5 eV too low on silicon, on average, and 0.5 eV too high on germanium. Barriers for holes were 0.7 eV too high on average, and Al₂O₃'s and HfO₂'s on silicon 0.9 to 2.3 eV too high. Nine of the alloy channels weren't compared, SiGe among them. The channel's gap, which the barrier for electrons subtracts, is unchecked, as are the density, the permittivity and the bonds.", "properties": {}}, "caveats": ["The potential feels no long-range field, and it sets where the ions near the interface end up, and so the interface's dipole. Melting eight pairs again in r²SCAN moved their mean barriers by up to 0.7 eV, and the standard errors leave that out.", "A stack has a gap if r²SCAN gives it over 0.3 eV at its one k-point. The others are averaged in, and the mean is unsound if they are the majority.", "By our own rule, a cell is partly crystallised if its cations' strongest Bragg peak is over half a perfect crystal's. Glassy ones have 0.15 to 0.4 of it, and some lie between.", "The hybrid's gaps of these glasses can miss those of real films by about 2 eV either way. Silica's is 9.9 eV against a measured 8.9 (Afanas'ev and Stesmans, 2000)."], "this_stack": {"electron_barrier_ev": 0.74, "hole_barrier_ev": 3.726, "r2scan_gap_at_one_k_point_ev": 0.095}, "mean_of_all_stacks": {"electron_barrier_ev": 0.784, "hole_barrier_ev": 3.682, "percent_with_a_gap": 80.0}, "partly_crystallised": false, "strongest_bragg_peak_of_the_cations": 0.246, "mean_atom_of_the_channel_faces": {"bonds_to_insulator_anions": 2.062, "bonds_to_insulator_cations": 0.0, "bonds_along_the_face": 0.0, "share_with_under_four_bonds": 0.062}, "largest_force_left_ev_angstrom": 0.194, "quench_ps": 13.8, "structure_from_learned_potential": {"lattice_angstrom": [[11.106, 0.0, 0.0], [0.0, 11.106, 0.0], [0.0, 0.0, 30.876]], "sites_fractional": [["Si", 0.0212, 0.0159, 0.4426], ["Ge", 0.2251, 0.2221, 0.4435], ["Si", 0.9687, 0.4856, 0.454], ["Ge", 0.2635, 0.7774, 0.4491], ["Si", 0.4748, 0.9867, 0.4536], ["Ge", 0.7571, 0.2627, 0.4587], ["Si", 0.5137, 0.5116, 0.4516], ["Ge", 0.7222, 0.7239, 0.4469], ["Si", 0.1107, 0.3797, 0.407], ["Ge", 0.3807, 0.1194, 0.4023], ["Si", 0.126, 0.8788, 0.3996], ["Ge", 0.3775, 0.6252, 0.4071], ["Si", 0.621, 0.3723, 0.4064], ["Ge", 0.8743, 0.1333, 0.4057], ["Si", 0.6131, 0.8785, 0.4068], ["Ge", 0.8758, 0.6208, 0.4036], ["Si", 0.0015, 0.2514, 0.3597], ["Ge", 0.2504, 0.0015, 0.3569], ["Si", 0.0016, 0.7478, 0.3598], ["Ge", 0.245, 0.501, 0.3624], ["Si", 0.5037, 0.2502, 0.3604], ["Ge", 0.746, 0.0012, 0.3623], ["Si", 0.5005, 0.7492, 0.3605], ["Ge", 0.744, 0.4974, 0.3598], ["Si", 0.1223, 0.125, 0.3147], ["Ge", 0.3778, 0.375, 0.3147], ["Si", 0.1223, 0.625, 0.3147], ["Ge", 0.3778, 0.875, 0.3147], ["Si", 0.6223, 0.125, 0.3147], ["Ge", 0.8778, 0.375, 0.3147], ["Si", 0.6223, 0.625, 0.3147], ["Ge", 0.8778, 0.875, 0.3147], ["Si", 0.0027, 0.0, 0.2698], ["Ge", 0.2472, 0.25, 0.2698], ["Si", 0.0027, 0.5, 0.2698], ["Ge", 0.2472, 0.75, 0.2698], ["Si", 0.5027, 0.0, 0.2698], ["Ge", 0.7472, 0.25, 0.2698], ["Si", 0.5027, 0.5, 0.2698], ["Ge", 0.7472, 0.75, 0.2698], ["Si", 0.1223, 0.375, 0.2248], ["Ge", 0.3778, 0.125, 0.2248], ["Si", 0.1223, 0.875, 0.2248], ["Ge", 0.3778, 0.625, 0.2248], ["Si", 0.6223, 0.375, 0.2248], ["Ge", 0.8778, 0.125, 0.2248], ["Si", 0.6223, 0.875, 0.2248], ["Ge", 0.8778, 0.625, 0.2248], ["Si", 0.0027, 0.25, 0.1798], ["Ge", 0.2472, 0.0, 0.1798], ["Si", 0.0027, 0.75, 0.1798], ["Ge", 0.2472, 0.5, 0.1798], ["Si", 0.5027, 0.25, 0.1798], ["Ge", 0.7472, 0.0, 0.1798], ["Si", 0.5027, 0.75, 0.1798], ["Ge", 0.7472, 0.5, 0.1798], ["Si", 0.1223, 0.125, 0.1349], ["Ge", 0.3778, 0.375, 0.1349], ["Si", 0.1223, 0.625, 0.1349], ["Ge", 0.3778, 0.875, 0.1349], ["Si", 0.6223, 0.125, 0.1349], ["Ge", 0.8778, 0.375, 0.1349], ["Si", 0.6223, 0.625, 0.1349], ["Ge", 0.8778, 0.875, 0.1349], ["Si", 0.001, 0.0014, 0.09], ["Ge", 0.25, 0.2513, 0.0884], ["Si", 0.002, 0.5009, 0.0894], ["Ge", 0.2457, 0.7542, 0.0885], ["Si", 0.4973, 0.005, 0.0907], ["Ge", 0.7473, 0.2528, 0.0879], ["Si", 0.4993, 0.5034, 0.0899], ["Ge", 0.7518, 0.7513, 0.0894], ["Si", 0.1209, 0.3759, 0.044], ["Ge", 0.3801, 0.1261, 0.0421], ["Si", 0.0956, 0.8587, 0.0463], ["Ge", 0.384, 0.6334, 0.0424], ["Si", 0.6092, 0.3744, 0.0457], ["Ge", 0.8857, 0.131, 0.0418], ["Si", 0.6203, 0.8816, 0.0489], ["Ge", 0.8941, 0.6378, 0.043], ["Si", 0.0294, 0.2352, 0.9959], ["Ge", 0.2204, 0.999, 0.0085], ["Si", 0.0074, 0.6922, 0.9776], ["Ge", 0.2269, 0.5273, 0.0014], ["Si", 0.4893, 0.1958, 0.9794], ["Ge", 0.7237, 0.024, 0.0023], ["Si", 0.5319, 0.7461, 0.0005], ["Ge", 0.7305, 0.5227, 0.0092], ["O", 0.419, 0.1832, 0.8303], ["O", 0.7141, 0.4042, 0.614], ["O", 0.747, 0.4757, 0.9525], ["O", 0.3742, 0.8874, 0.4663], ["O", 0.9887, 0.7794, 0.5504], ["O", 0.3604, 0.1066, 0.5666], ["Al", 0.0362, 0.8706, 0.5958], ["Al", 0.5057, 0.6904, 0.6904], ["Ti", 0.6427, 0.585, 0.917], ["O", 0.2637, 0.4564, 0.9492], ["O", 0.2714, 0.6554, 0.7976], ["O", 0.4974, 0.3345, 0.732], ["O", 0.0183, 0.5606, 0.4938], ["Ti", 0.5551, 0.4658, 0.7599], ["O", 0.2131, 0.3932, 0.8323], ["O", 0.9787, 0.8221, 0.9564], ["O", 0.4591, 0.415, 0.6411], ["Al", 0.9991, 0.0968, 0.852], ["O", 0.6708, 0.7368, 0.8982], ["Al", 0.741, 0.8694, 0.6762], ["O", 0.8242, 0.5597, 0.8769], ["O", 0.7355, 0.1552, 0.8198], ["Al", 0.1148, 0.6833, 0.7844], ["O", 0.7933, 0.1865, 0.5808], ["O", 0.1894, 0.2271, 0.9024], ["Ti", 0.302, 0.064, 0.8071], ["O", 0.4144, 0.0623, 0.7307], ["O", 0.2858, 0.9981, 0.6586], ["Ti", 0.8544, 0.316, 0.6062], ["O", 0.6428, 0.1302, 0.7376], ["O", 0.2011, 0.109, 0.7541], ["O", 0.9566, 0.9977, 0.6198], ["O", 0.3663, 0.7785, 0.8725], ["O", 0.3913, 0.3809, 0.8877], ["O", 0.0293, 0.6786, 0.833], ["O", 0.532, 0.9411, 0.659], ["Al", 0.5017, 0.186, 0.7118], ["O", 0.5363, 0.9683, 0.8918], ["Al", 0.3877, 0.4093, 0.6939], ["O", 0.8006, 0.7102, 0.8022], ["O", 0.1035, 0.1809, 0.6661], ["O", 0.8773, 0.8559, 0.8761], ["Ti", 0.9028, 0.4405, 0.9234], ["O", 0.2754, 0.392, 0.5687], ["Ti", 0.825, 0.4672, 0.7439], ["O", 0.523, 0.7053, 0.6347], ["Ti", 0.5552, 0.8459, 0.6098], ["O", 0.7442, 0.3476, 0.7217], ["O", 0.5915, 0.2227, 0.8824], ["O", 0.1266, 0.1268, 0.9785], ["Ti", 0.7475, 0.191, 0.697], ["O", 0.3504, 0.9164, 0.7991], ["O", 0.8802, 0.2399, 0.6581], ["O", 0.4531, 0.4556, 0.495], ["O", 0.1203, 0.1101, 0.4622], ["O", 0.7269, 0.8486, 0.6191], ["Ti", 0.7695, 0.021, 0.5949], ["O", 0.0649, 0.7898, 0.6437], ["O", 0.5222, 0.2685, 0.5603], ["Al", 0.2714, 0.4897, 0.7893], ["Al", 0.8843, 0.8529, 0.516], ["O", 0.9608, 0.5802, 0.9479], ["Al", 0.3816, 0.7637, 0.8141], ["O", 0.8724, 0.4435, 0.8019], ["O", 0.086, 0.8418, 0.769], ["O", 0.2994, 0.2602, 0.4921], ["Al", 0.2012, 0.076, 0.9204], ["O", 0.9643, 0.3163, 0.9586], ["O", 0.962, 0.922, 0.4746], ["Ti", 0.3027, 0.9782, 0.5939], ["Ti", 0.9628, 0.0856, 0.6695], ["O", 0.6157, 0.6101, 0.4628], ["Ti", 0.5066, 0.3453, 0.844], ["Al", 0.6336, 0.8731, 0.9215], ["Ti", 0.571, 0.3262, 0.618], ["O", 0.2021, 0.7306, 0.497], ["O", 0.4297, 0.4577, 0.8023], ["O", 0.6371, 0.7762, 0.709], ["Al", 0.7513, 0.4435, 0.8436], ["O", 0.9535, 0.4765, 0.7082], ["O", 0.3187, 0.0273, 0.879], ["Ti", 0.407, 0.9322, 0.6947], ["O", 0.5252, 0.0633, 0.4936], ["Al", 0.422, 0.4399, 0.9395], ["Ti", 0.0319, 0.401, 0.8258], ["Ti", 0.3833, 0.8921, 0.9102], ["Ti", 0.9177, 0.9435, 0.9195], ["Ti", 0.7698, 0.0616, 0.7773], ["O", 0.4905, 0.5773, 0.9364], ["O", 0.0479, 0.4359, 0.8852], ["O", 0.0583, 0.9808, 0.7051], ["O", 0.1747, 0.4762, 0.657], ["Ti", 0.0618, 0.0006, 0.7699], ["O", 0.6061, 0.0187, 0.5804], ["O", 0.4901, 0.3418, 0.9759], ["O", 0.1365, 0.5969, 0.5745], ["O", 0.7522, 0.9467, 0.9499], ["O", 0.8146, 0.3376, 0.8811], ["O", 0.1008, 0.5076, 0.779], ["Ti", 0.1438, 0.4558, 0.598], ["O", 0.8706, 0.3839, 0.4648], ["O", 0.5037, 0.8302, 0.9564], ["Al", 0.4668, 0.1175, 0.8838], ["O", 0.7731, 0.0309, 0.6661], ["O", 0.4753, 0.5486, 0.7129], ["Ti", 0.6669, 0.7576, 0.7705], ["O", 0.6091, 0.4754, 0.8728], ["O", 0.2606, 0.9491, 0.953], ["O", 0.3853, 0.7815, 0.7098], ["O", 0.5254, 0.721, 0.7949], ["O", 0.0631, 0.0166, 0.9001], ["O", 0.1426, 0.0433, 0.8236], ["O", 0.1497, 0.6623, 0.9848], ["O", 0.6928, 0.5692, 0.7503], ["O", 0.8725, 0.8122, 0.7013], ["Ti", 0.1158, 0.5065, 0.7108], ["O", 0.3474, 0.2453, 0.6854], ["O", 0.8644, 0.0973, 0.8905], ["Al", 0.5104, 0.105, 0.5482], ["O", 0.8298, 0.9669, 0.5477], ["O", 0.4148, 0.1446, 0.9385], ["Ti", 0.2126, 0.3768, 0.8924], ["O", 0.0123, 0.2457, 0.8287], ["O", 0.1095, 0.6678, 0.7228], ["O", 0.648, 0.659, 0.9875], ["O", 0.413, 0.8658, 0.5797], ["O", 0.6401, 0.378, 0.8055], ["O", 0.1617, 0.9402, 0.5741], ["Ti", 0.0318, 0.8087, 0.6987], ["Al", 0.0887, 0.6676, 0.5275], ["O", 0.2686, 0.4429, 0.7327], ["O", 0.5937, 0.2129, 0.6624], ["O", 0.6243, 0.1386, 0.9815], ["Al", 0.7488, 0.1948, 0.8741], ["O", 0.9975, 0.3821, 0.589], ["O", 0.9283, 0.02, 0.8049], ["Ti", 0.2338, 0.132, 0.6943], ["Ti", 0.8808, 0.703, 0.8509], ["Ti", 0.3829, 0.3415, 0.531], ["O", 0.772, 0.7606, 0.498], ["O", 0.6952, 0.9164, 0.779], ["O", 0.8776, 0.1209, 0.7304]]}, "structure_after_r2scan": {"lattice_angstrom": [[11.106, 0.0, 0.0], [0.0, 11.106, 0.0], [0.0, 0.0, 30.876]], "sites_fractional": [["Si", 0.016, 0.0163, 0.4441], ["Ge", 0.2231, 0.2178, 0.4434], ["Si", 0.9752, 0.4809, 0.4521], ["Ge", 0.2667, 0.7763, 0.4513], ["Si", 0.4782, 0.9828, 0.4517], ["Ge", 0.7613, 0.2645, 0.4663], ["Si", 0.5169, 0.5075, 0.4527], ["Ge", 0.7172, 0.726, 0.449], ["Si", 0.1132, 0.375, 0.4059], ["Ge", 0.3801, 0.1181, 0.4025], ["Si", 0.1241, 0.8757, 0.4017], ["Ge", 0.3767, 0.6219, 0.4074], ["Si", 0.6261, 0.3661, 0.4075], ["Ge", 0.8669, 0.1373, 0.4061], ["Si", 0.614, 0.8753, 0.4056], ["Ge", 0.8736, 0.6219, 0.4056], ["Si", 0.9989, 0.2479, 0.3601], ["Ge", 0.248, 0.9983, 0.358], ["Si", 0.0003, 0.7468, 0.3605], ["Ge", 0.245, 0.4988, 0.3618], ["Si", 0.5039, 0.2509, 0.3607], ["Ge", 0.7469, 0.0002, 0.3618], ["Si", 0.4992, 0.7469, 0.3607], ["Ge", 0.7427, 0.4963, 0.3611], ["Si", 0.1223, 0.125, 0.3147], ["Ge", 0.3778, 0.375, 0.3147], ["Si", 0.1223, 0.625, 0.3147], ["Ge", 0.3778, 0.875, 0.3147], ["Si", 0.6223, 0.125, 0.3147], ["Ge", 0.8778, 0.375, 0.3147], ["Si", 0.6223, 0.625, 0.3147], ["Ge", 0.8778, 0.875, 0.3147], ["Si", 0.0027, 0.0, 0.2698], ["Ge", 0.2472, 0.25, 0.2698], ["Si", 0.0027, 0.5, 0.2698], ["Ge", 0.2472, 0.75, 0.2698], ["Si", 0.5027, 0.0, 0.2698], ["Ge", 0.7472, 0.25, 0.2698], ["Si", 0.5027, 0.5, 0.2698], ["Ge", 0.7472, 0.75, 0.2698], ["Si", 0.1223, 0.375, 0.2248], ["Ge", 0.3778, 0.125, 0.2248], ["Si", 0.1223, 0.875, 0.2248], ["Ge", 0.3778, 0.625, 0.2248], ["Si", 0.6223, 0.375, 0.2248], ["Ge", 0.8778, 0.125, 0.2248], ["Si", 0.6223, 0.875, 0.2248], ["Ge", 0.8778, 0.625, 0.2248], ["Si", 0.0027, 0.25, 0.1798], ["Ge", 0.2472, 0.0, 0.1798], ["Si", 0.0027, 0.75, 0.1798], ["Ge", 0.2472, 0.5, 0.1798], ["Si", 0.5027, 0.25, 0.1798], ["Ge", 0.7472, 0.0, 0.1798], ["Si", 0.5027, 0.75, 0.1798], ["Ge", 0.7472, 0.5, 0.1798], ["Si", 0.1223, 0.125, 0.1349], ["Ge", 0.3778, 0.375, 0.1349], ["Si", 0.1223, 0.625, 0.1349], ["Ge", 0.3778, 0.875, 0.1349], ["Si", 0.6223, 0.125, 0.1349], ["Ge", 0.8778, 0.375, 0.1349], ["Si", 0.6223, 0.625, 0.1349], ["Ge", 0.8778, 0.875, 0.1349], ["Si", 0.0014, 0.0001, 0.0904], ["Ge", 0.2513, 0.2491, 0.0889], ["Si", 0.0015, 0.4989, 0.0898], ["Ge", 0.2442, 0.7539, 0.0888], ["Si", 0.4984, 0.0032, 0.0911], ["Ge", 0.747, 0.2532, 0.0891], ["Si", 0.5022, 0.5006, 0.0905], ["Ge", 0.7534, 0.7485, 0.0897], ["Si", 0.1186, 0.3698, 0.045], ["Ge", 0.3782, 0.1212, 0.0426], ["Si", 0.0875, 0.8508, 0.0468], ["Ge", 0.38, 0.6268, 0.043], ["Si", 0.5974, 0.3569, 0.0475], ["Ge", 0.8804, 0.1256, 0.0423], ["Si", 0.6187, 0.8751, 0.0495], ["Ge", 0.8841, 0.6238, 0.0427], ["Si", 0.026, 0.2283, 0.9975], ["Ge", 0.2163, 0.9902, 0.0121], ["Si", 0.9987, 0.6784, 0.9801], ["Ge", 0.2225, 0.5191, 0.0022], ["Si", 0.4834, 0.1892, 0.9799], ["Ge", 0.718, 0.0173, 0.0027], ["Si", 0.5293, 0.736, 0.0024], ["Ge", 0.7185, 0.5054, 0.0117], ["O", 0.4102, 0.1695, 0.8335], ["O", 0.7059, 0.3904, 0.6128], ["O", 0.7407, 0.4637, 0.9538], ["O", 0.3777, 0.886, 0.4675], ["O", 0.9889, 0.7601, 0.5465], ["O", 0.3664, 0.0704, 0.5613], ["Al", 0.0079, 0.8767, 0.5911], ["Al", 0.5109, 0.6594, 0.6864], ["Ti", 0.64, 0.5734, 0.9179], ["O", 0.2566, 0.4524, 0.9484], ["O", 0.2671, 0.6399, 0.7971], ["O", 0.4848, 0.3018, 0.7321], ["O", 0.0367, 0.5542, 0.4902], ["Ti", 0.5596, 0.4294, 0.7579], ["O", 0.2077, 0.3837, 0.8318], ["O", 0.9699, 0.8074, 0.9573], ["O", 0.4506, 0.3967, 0.6405], ["Al", 0.9892, 0.081, 0.853], ["O", 0.673, 0.7264, 0.9005], ["Al", 0.722, 0.8594, 0.6816], ["O", 0.8182, 0.5434, 0.8781], ["O", 0.7141, 0.1198, 0.8213], ["Al", 0.109, 0.6633, 0.7831], ["O", 0.7813, 0.168, 0.5831], ["O", 0.1881, 0.2198, 0.9038], ["Ti", 0.2936, 0.0481, 0.8144], ["O", 0.4049, 0.0228, 0.7139], ["O", 0.2555, 0.9945, 0.6521], ["Ti", 0.8454, 0.3033, 0.6059], ["O", 0.6298, 0.1117, 0.7355], ["O", 0.211, 0.085, 0.7585], ["O", 0.9696, 0.0166, 0.6257], ["O", 0.3533, 0.7654, 0.8753], ["O", 0.3836, 0.3777, 0.8866], ["O", 0.0202, 0.6539, 0.8309], ["O", 0.5621, 0.905, 0.6635], ["Al", 0.4891, 0.1567, 0.7074], ["O", 0.5265, 0.954, 0.8934], ["Al", 0.3844, 0.3866, 0.6942], ["O", 0.7866, 0.7028, 0.807], ["O", 0.0968, 0.1875, 0.6806], ["O", 0.8872, 0.8419, 0.8758], ["Ti", 0.8955, 0.4279, 0.9246], ["O", 0.2711, 0.3722, 0.5692], ["Ti", 0.8188, 0.4517, 0.7457], ["O", 0.5462, 0.6746, 0.6305], ["Ti", 0.5728, 0.8205, 0.61], ["O", 0.7165, 0.3412, 0.7245], ["O", 0.5834, 0.2098, 0.8838], ["O", 0.127, 0.1231, 0.9809], ["Ti", 0.7337, 0.1841, 0.6976], ["O", 0.3472, 0.9046, 0.8027], ["O", 0.8671, 0.2404, 0.6598], ["O", 0.4546, 0.4515, 0.4964], ["O", 0.1153, 0.1107, 0.4632], ["O", 0.7367, 0.8333, 0.6229], ["Ti", 0.7705, 0.0084, 0.6015], ["O", 0.0368, 0.7931, 0.6401], ["O", 0.5153, 0.2487, 0.5604], ["Al", 0.27, 0.4744, 0.7876], ["Al", 0.8834, 0.8449, 0.5169], ["O", 0.9572, 0.5652, 0.9489], ["Al", 0.3721, 0.7509, 0.817], ["O", 0.8672, 0.427, 0.8028], ["O", 0.0863, 0.8221, 0.7719], ["O", 0.3038, 0.2497, 0.4922], ["Al", 0.1962, 0.0695, 0.9243], ["O", 0.961, 0.3039, 0.9586], ["O", 0.9466, 0.9336, 0.4776], ["Ti", 0.281, 0.9675, 0.5917], ["Ti", 0.9622, 0.0927, 0.6753], ["O", 0.6144, 0.6092, 0.4654], ["Ti", 0.4989, 0.3324, 0.8451], ["Al", 0.6272, 0.8617, 0.9228], ["Ti", 0.5633, 0.3102, 0.6168], ["O", 0.2167, 0.7281, 0.5011], ["O", 0.4275, 0.434, 0.7996], ["O", 0.6382, 0.7343, 0.7094], ["Al", 0.7455, 0.4275, 0.8448], ["O", 0.9431, 0.4607, 0.7087], ["O", 0.3093, 0.0141, 0.8816], ["Ti", 0.397, 0.8984, 0.6737], ["O", 0.5367, 0.0549, 0.4917], ["Al", 0.4148, 0.4357, 0.9384], ["Ti", 0.0298, 0.3854, 0.8255], ["Ti", 0.3734, 0.8789, 0.9133], ["Ti", 0.9137, 0.9295, 0.9211], ["Ti", 0.7608, 0.0436, 0.7758], ["O", 0.4872, 0.5715, 0.9358], ["O", 0.0408, 0.423, 0.8844], ["O", 0.0514, 0.9717, 0.7091], ["O", 0.1593, 0.4631, 0.6549], ["Ti", 0.0656, 0.9788, 0.773], ["O", 0.6127, 0.9893, 0.5777], ["O", 0.482, 0.3325, 0.9713], ["O", 0.1379, 0.581, 0.5734], ["O", 0.7473, 0.9358, 0.9505], ["O", 0.8062, 0.3193, 0.8813], ["O", 0.0974, 0.4916, 0.7766], ["Ti", 0.1369, 0.4397, 0.5961], ["O", 0.8756, 0.3853, 0.4675], ["O", 0.4998, 0.8189, 0.9581], ["Al", 0.4605, 0.104, 0.8864], ["O", 0.7685, 0.0227, 0.6661], ["O", 0.4831, 0.52, 0.7118], ["Ti", 0.6571, 0.7352, 0.7712], ["O", 0.6032, 0.4639, 0.8729], ["O", 0.2539, 0.9383, 0.9557], ["O", 0.3839, 0.7546, 0.6964], ["O", 0.5167, 0.715, 0.7978], ["O", 0.0555, 0.0126, 0.9043], ["O", 0.1322, 0.0241, 0.828], ["O", 0.1429, 0.6521, 0.9861], ["O", 0.689, 0.5501, 0.7572], ["O", 0.8628, 0.8099, 0.7041], ["Ti", 0.1068, 0.493, 0.7092], ["O", 0.3385, 0.2258, 0.6845], ["O", 0.8545, 0.0793, 0.8889], ["Al", 0.5175, 0.086, 0.5465], ["O", 0.8699, 0.9375, 0.5627], ["O", 0.4057, 0.1304, 0.9402], ["Ti", 0.2058, 0.3695, 0.8929], ["O", 0.0081, 0.2305, 0.8296], ["O", 0.0945, 0.6557, 0.7204], ["O", 0.6432, 0.6471, 0.9895], ["O", 0.3995, 0.8576, 0.609], ["O", 0.6369, 0.354, 0.8079], ["O", 0.1435, 0.9304, 0.569], ["Ti", 0.0184, 0.8016, 0.6961], ["Al", 0.0964, 0.6585, 0.5265], ["O", 0.2646, 0.4336, 0.7301], ["O", 0.5835, 0.1936, 0.6596], ["O", 0.6183, 0.1284, 0.9802], ["Al", 0.7385, 0.1771, 0.8738], ["O", 0.9885, 0.3659, 0.5879], ["O", 0.923, 0.0097, 0.8023], ["Ti", 0.2318, 0.1093, 0.6976], ["Ti", 0.8775, 0.6876, 0.8527], ["Ti", 0.3827, 0.334, 0.5304], ["O", 0.7535, 0.7767, 0.5007], ["O", 0.6958, 0.8965, 0.7675], ["O", 0.8604, 0.1246, 0.7317]]}, "definitions": "The barrier for holes is the channel's valence edge less the insulator's, and that for electrons is the insulator's conduction edge less the channel's. By our own rule, the glass's valence edge passes over one filled level for every 20 anions, which in oxides usually puts it 0.2 to 0.7 eV under the highest, and with nitrogen can put it further. Its conduction edge passes over up to as many empty levels that are spread over fewer than ten atoms.", "run_times": ["r²SCAN and HSE06 on the channel's crystal in our DFT code (8 atoms): 40 s on 16 vCPUs (AMD EPYC).", "melt, quench and vibrations of the glass with PET-MAD, 6 runs (112 atoms): 2,667 to 2,996 s each on 4 vCPUs (AMD EPYC).", "r²SCAN relaxation of the glass in our DFT code, 6 runs (112 atoms): 187 to 575 s each on 16 vCPUs (AMD EPYC, Intel Xeon).", "levels of the glass in our DFT code, once with HSE06 and twice with dielectric-dependent PBE0, 6 runs (112 atoms): 313 to 1,207 s each on 16 vCPUs (AMD EPYC, Intel Xeon).", "melt and quench of the insulator on the channel with PET-MAD, 10 runs (230 atoms): 1,176 to 1,997 s each on 16 vCPUs (AMD EPYC).", "r²SCAN relaxation of the stack in our DFT code, 10 runs (230 atoms): 217 to 369 s each on 16 vCPUs (AMD EPYC, Intel Xeon)."]}